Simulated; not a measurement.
{"material": "amorphous Ge₁₄Se₈₆", "nominal_atomic_percent": {"Ge": 14.0, "Se": 86.0}, "how_its_cells_were_made": "A learned potential (a NEP) cooled 6 melts of about 100 atoms (starting temperature 1200 K) at 0.7 K/ps, under 0.3 GPa, and another, PET-MAD, annealed them. VASP, in r²SCAN+rVV10 without spin, then relaxed each glass's atoms and volume at 0 K. The melts were cooled under a load, which was chosen to bring six trial glasses near their measured densities. So fast a quench leaves more disorder than a real glass has, and the composition may really crystallise or unmix.", "cell": "Number 3 of 6. One cell's values scatter about the glass's.", "atoms_in_the_cell": {"Ge": 14, "Se": 86}, "structure": {"method": "A learned potential's quench, last relaxed in r²SCAN+rVV10 by our DFT code.", "cubic_cell_side_angstrom": 14.606, "positions_angstrom": {"Ge": [[14.45, 6.94, 9.43], [9.95, 2.04, 2.1], [3.65, 12.96, 2.1], [12.36, 9.52, 3.15], [6.11, 11.33, 14.48], [12.95, 12.92, 2.98], [11.69, 11.63, 9.11], [7.73, 2.86, 8.33], [1.7, 14.25, 0.17], [3.9, 10.53, 12.06], [0.88, 6.52, 5.8], [6.44, 5.04, 10.76], [8.04, 2.25, 4.85], [13.14, 0.27, 8.31]], "Se": [[14.42, 0.19, 3.2], [14.41, 0.87, 0.96], [3.07, 10.25, 7.84], [5.67, 11.73, 2.18], [8.07, 0.11, 5.86], [1.46, 2.91, 5.39], [12.45, 12.89, 7.21], [13.72, 3.86, 7.96], [8.63, 0.65, 8.1], [1.77, 2.41, 10.14], [5.59, 5.91, 2.38], [3.74, 0.5, 1.03], [5.04, 10.61, 6.65], [1.71, 12.05, 1.09], [8.08, 6.11, 9.41], [9.36, 12.03, 9.38], [11.99, 2.26, 7.62], [2.04, 7.74, 2.76], [0.46, 9.47, 12.19], [3.03, 0.84, 11.38], [14.53, 3.53, 12.8], [9.85, 14.26, 2.0], [2.32, 3.99, 0.98], [7.88, 2.9, 1.29], [10.0, 9.04, 12.41], [10.67, 7.14, 0.79], [10.21, 2.95, 4.25], [5.86, 2.93, 9.79], [1.87, 8.54, 4.99], [10.86, 13.5, 3.97], [5.37, 12.42, 9.94], [8.3, 12.06, 13.96], [1.76, 4.92, 4.23], [12.03, 7.69, 12.1], [5.15, 3.39, 13.35], [0.32, 4.85, 0.08], [13.82, 11.05, 4.19], [4.32, 0.84, 6.84], [11.96, 10.14, 0.87], [12.71, 5.34, 9.66], [8.09, 9.24, 6.8], [11.69, 3.1, 0.9], [4.8, 6.09, 7.28], [11.76, 9.28, 8.71], [1.33, 11.63, 7.1], [10.04, 9.44, 3.68], [12.65, 14.57, 10.63], [5.2, 7.79, 8.99], [7.09, 3.85, 6.29], [8.76, 9.78, 9.01], [13.04, 12.27, 10.95], [3.95, 5.19, 14.41], [9.46, 4.19, 9.29], [11.85, 1.67, 13.67], [13.11, 6.58, 5.44], [4.3, 7.88, 2.1], [4.5, 6.44, 10.77], [1.44, 14.04, 12.39], [6.94, 6.78, 4.14], [6.03, 12.52, 7.75], [0.81, 0.58, 7.59], [14.13, 9.08, 8.44], [6.61, 1.82, 2.97], [3.59, 8.9, 13.71], [5.01, 7.4, 5.4], [3.04, 13.1, 4.36], [9.8, 8.13, 5.65], [11.65, 5.95, 13.59], [1.88, 10.73, 10.83], [5.95, 8.95, 14.05], [1.76, 4.34, 11.46], [7.71, 14.32, 14.37], [3.79, 2.95, 6.08], [5.09, 14.16, 5.01], [1.66, 13.35, 8.73], [4.51, 12.54, 13.22], [12.86, 12.35, 0.68], [0.92, 7.22, 11.57], [10.46, 2.68, 11.99], [5.92, 10.24, 10.79], [13.21, 7.26, 3.19], [9.27, 0.79, 11.28], [1.54, 5.99, 8.05], [8.88, 7.74, 13.94], [7.15, 0.65, 12.3], [7.1, 4.62, 13.02]]}}, "density": {"method": "The volume that VASP's r²SCAN+rVV10 gave after the learned potential's quench.", "known_error": "It was about 4% under the measured density in 32 chalcogenide glasses and films.", "g_per_cm3": 4.16}, "thermal_conductivity": {"method": "Calculated by the harmonic theory of Allen and Feldman, in r²SCAN+rVV10 without spin, by our plane-wave PAW DFT code. That relaxed the cell's atoms again at its volume, to 0.003 eV/Å, and found its force constants by perturbation theory, at 300 eV and Γ. They were interpolated to 4×4×4 wavevectors, with the long-ranged forces of the Born charges. A mode's diffusivity sums its couplings to the others by the heat flux, and we gave that sum's delta function a Gaussian's standard deviation of 0.36 meV, which is four spacings of the lower half of the modes. The modes have Bose–Einstein statistics, and the structure is frozen at every temperature. Anharmonicity, the long free paths of sound waves, any electrons' heat and a film's interfaces are left out.", "known_error": "It usually reads low, and it failed its check on changes. For about 35 chalcogenide glasses and films at room temperature, it gave a median of about 0.75 of the measured value, and 0.6 to 1.15 for eight in ten. Most bulk selenides read about 0.7, as did Ge₂Sb₂Te₅, the best-measured film, while one laboratory's films and two Te-rich glasses mostly read high. It followed the changes among bulk Ge–Ga–Se glasses, but among like tellurides it did worse than assuming none. Other temperatures are unchecked, and many such glasses soften or crystallise below 600 K.", "at_300_k_w_per_m_k": 0.128, "along_x_y_and_z_at_300_k_w_per_m_k": [0.128, 0.123, 0.133], "by_temperature_w_per_m_k": {"100 K": 0.118, "150 K": 0.123, "200 K": 0.126, "250 K": 0.127, "300 K": 0.128, "400 K": 0.129, "500 K": 0.129, "600 K": 0.129}}, "dielectric_response": {"method": "Perturbation theory in r²SCAN+rVV10 by our DFT code, on one shifted k-point, with the ions' part from the harmonic modes at Γ. One soft mode can dominate that part in a cell.", "known_error": "These weren't checked against measurements, and defect levels in a quenched cell's gap can inflate them. In 99 chalcogenide cells the electronic constant was a median 6% above that of a method in VASP, and the static one 9%.", "electronic_dielectric_constant": 6.83, "static_dielectric_constant": 8.67, "mean_born_charges_e": {"Ge": 2.33, "Se": -0.38}}, "run_times": ["r²SCAN+rVV10 relaxation, perturbation theory with a field and Allen–Feldman sums in our DFT code (100 atoms): 1,108 s on 16 vCPUs (AMD EPYC)."]}